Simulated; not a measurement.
{"formula": "ScTi9N9", "space_group": "P-1", "property": "surface energy and work function", "of": {"face": "(0 0 1)", "terminations": ["N, with 2 Ti at 0.67 Å beneath it as cut", "2 Ti, with 2 N at 0.60 Å beneath it as cut"]}, "method": {"name": "r²SCAN on a slab", "program": "dft", "known_error": "In our r²SCAN tests, work functions were 0.2 eV too low on average and up to 0.7 (37 faces of 16 crystals), and five elements' mean surface energies within 21% of measurement; compounds' are untested."}, "notes": ["The surface stress is rough: in our test on one face of a metal, it went from 0.8 to 1.9 N/m with the mesh and the thickness.", "The cut breaks 46.8 Ti–Ti (2.95 to 3.12 Å) and 23.4 Ti–N (2.09 to 2.15 Å) bonds per nm², for the two new faces together.", "The slab's two sides differ, so its energy and stress are their means, and any pair of numbers is in the order of the terminations.", "The slab is bare and stoichiometric. A learned potential (PET-OMat) chose its cut and starting positions, from which r²SCAN relaxed it, with its middle held. A reconstruction may have been missed, and no other thickness was tried."], "structure": {"cell": {"a": 5.2, "b": 6.016, "c": 6.737, "alpha": 77.11, "beta": 75.06, "gamma": 73.17}, "sites": [["Sc", "1a", 0, 0, 0], ["Ti", "1c", 0, 0.5, 0], ["Ti", "2i", 0.1864, 0.297, 0.6015], ["Ti", "2i", 0.1913, 0.8074, 0.6059], ["Ti", "2i", 0.3924, 0.6034, 0.1905], ["Ti", "2i", 0.3968, 0.1009, 0.2067], ["N", "1f", 0.5, 0, 0.5], ["N", "2i", 0.098, 0.4005, 0.3006], ["N", "2i", 0.1016, 0.8974, 0.3066], ["N", "2i", 0.3065, 0.2051, 0.8962], ["N", "2i", 0.3067, 0.6933, 0.8984]], "relaxed_in": "r²SCAN", "starting_structure": "a calculated one from the Materials Project", "slab": {"atoms": 38, "thickness_A": 12.9, "surface_cell": {"a": 5.2, "b": 6.02, "gamma": 73.2}}}, "values": {"mean_surface_energy_J_per_m2": 2.47, "work_function_eV": [3.77, 3.34], "mean_tensile_surface_stress_averaged_over_directions_N_per_m": 0.8, "outer_atoms_move_out_from_slab_middle_A": [{"N": -0.15}, {"Ti": -0.18}]}, "ground_state": {"method": "r²SCAN", "program": "dft", "energy_above_hull_meV_per_atom": 18, "magnetic_order": "none"}, "notes_on_the_results": {"notes": ["Another cut of this face gives 2.44 J/m²."]}, "run_times": {"this_property": ["The learned potential PET-OMat, first guess at the structure, which DFT may not use (19 atoms): 9 s on 4 vCPUs (Intel Xeon).", "The learned potential PET-OMat, screening and relaxations of candidate slabs, 4 runs: from 49 s (at most 200 atoms, 2 faces) to 2.7 min (at most 112 atoms, 19 faces) on 16 vCPUs, summing to 6.7 min.", "r²SCAN relaxation in a fixed cell (95 atoms, 16 k-points, cell with vacuum, 6 steps): 2.0 min on 16 vCPUs (AMD EPYC).", "r²SCAN single point, 2 runs: 4 s (19 atoms, 1,116 k-points) and 5 s (95 atoms, 36 k-points, cell with vacuum) on one H100 GPU.", "r²SCAN relaxation in a fixed cell, 4 runs (cell with vacuum): from 54 s (38 atoms, 42 k-points, 5 steps) to 2.4 min (76 atoms, 28 k-points, 6 steps) on 16 vCPUs, summing to 6.4 min.", "r²SCAN single point, 8 runs: from 52 s (19 atoms, 1,089 k-points) to 2.1 min (38 atoms, 660 k-points) on 16 vCPUs (AMD EPYC), summing to 12 min.", "Together these used 7.4 vCPU-hours and 10 s of an H100.", "These runs were for 5 cuts of its faces together."]}}